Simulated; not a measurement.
{"formula": "Mo2Cr4Ge3C3", "space_group": "C2/c", "property": "plasma frequency and Fermi velocity", "method": {"name": "r²SCAN", "program": "The DFT code and BoltzTraP2 26.3.1", "known_error": "In our tests on 28 metals, its plasma frequencies missed the measured ones by 13% in the median and were mostly too high, most of all in the magnets Fe and FeSn, at 1.7 and 2.6 times the measured."}, "notes": ["BoltzTraP2 interpolated the bands from 2813 irreducible k-points. The sums over the Fermi surface are at 300 K, without spin–orbit coupling. The plasma frequency is Drude's, unscreened. All electrons are taken to have one mean free path λ, which isn't calculated. Correlations that make electrons heavier are left out.", "These are the figures of the magnetic order that is given, and can change much with that order.", "The remaining notes are on the crystal's structure and ground state.", "r²SCAN puts the magnetic metals Cr, Fe and Co too low in energy beside many of their compounds, so one that has been made can seem unstable, most of all where that element is among its competing phases.", "r²SCAN can give a metal moments that are too large, or that the real one lacks, and can choose the wrong order."], "caution": "The crystal's structure or ground state is in some doubt; see the notes after the results.", "values": {"plasma_frequency_eV": 2.26, "rms_fermi_velocity_1e5_m_per_s": 2.07, "resistivity_times_mean_free_path_1e-16_ohm_m2": 21.5, "lowest_plasma_frequency_eV": 1.98, "highest_plasma_frequency_eV": 2.49, "resistivity_times_mean_free_path_along_best_axis_1e-16_ohm_m2": 17.8, "resistivity_times_mean_free_path_along_worst_axis_1e-16_ohm_m2": 27.9}, "structure": {"cell": {"a": 9.067, "b": 5.266, "c": 12.822, "beta": 103.38}, "sites": [["Mo", "8f", 0.0597, 0.0856, 0.9163], ["Cr", "8f", 0.1134, 0.4194, 0.0927], ["Cr", "8f", 0.2188, 0.4141, 0.4069], ["Ge", "4e", 0, 0.5847, 0.25], ["Ge", "8f", 0.1649, 0.0829, 0.251], ["C", "4c", 0.25, 0.25, 0], ["C", "8f", 0.0862, 0.2575, 0.5001]], "relaxed_in": "r²SCAN", "starting_structure": "a calculated one from the Open Quantum Materials Database"}, "ground_state": {"method": "r²SCAN", "program": "dft", "energy_above_hull_meV_per_atom": 41, "magnetic_order": "antiferromagnetic"}, "notes_on_the_results": {"notes": ["The plasma frequency is 2.49 eV at 6° from a, 2.28 along b and 1.98 at 6° from the normal to the ab plane, with a root mean square of 2.26. On their own k-mesh, these sums have 0.57 states per eV and atom at the Fermi level.", "The resistivity times λ is 17.8 × 10⁻¹⁶ Ω m² at 4° from a, 20.9 along b and 27.9 at 4° from the normal to the ab plane, with a harmonic mean of 21.5.", "The remaining notes are on the crystal's structure and ground state.", "Against the structure on which the magnetic orders were first compared, the lowest one's relaxation strains the crystal by up to 2.4% and shifts atoms by up to 0.13 Å."]}, "run_times": {"this_property": ["r²SCAN single point with band energies, 14 runs (24 atoms, 288 k-points, spin-polarised): from 60 s (bands at 152 k-points) to 4.7 min (bands at 468 k-points) on 16 vCPUs, summing to 38 min.", "BoltzTraP2, band interpolation and Boltzmann transport, 4 runs (24 atoms, 22 bands): from 5 s (152 irreducible k-points) to 40 s (2,813 irreducible k-points) on 4 vCPUs (AMD EPYC), summing to 60 s.", "Together these used 10 vCPU-hours."]}}